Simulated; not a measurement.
{"formula": "Ag2GaAlO4", "space_group": "P-3m1", "property": "Seebeck coefficient against doping and temperature", "of": {"carriers": "electrons"}, "method": {"name": "Boltzmann equation at a constant relaxation time, on r²SCAN's bands with spin–orbit coupling", "program": "The DFT code and BoltzTraP2 26.3.1", "known_error": "In our only tests with gaps over 1 eV in r²SCAN, on three oxides and TiCoSb, whose gaps reach 2.2 eV, it fell short of all 14 measured coefficients, typically by a third. Our checks add no k-points between the lines that a note describes, so a value can occasionally be off by several times what they show, above all where many bands cross near an edge, as in a supercell."}, "notes": ["Each mass is that of one parabolic band with as many electrons and the same conductivity or Seebeck coefficient.", "The values without an axis are for grains of all orientations side by side.", "While one sign of carrier conducts, the coefficient depends on how the relaxation time changes with energy, and not on its length. The second set of values has scattering in proportion to the density of states, which in doped crystals missed measurements by more, nearly always falling short, and sometimes had the wrong sign.", "The highest power factor is sought among the dopings of 10¹⁷ to 10²¹ per cm³ that give the coefficient the carriers' own sign, and leave the Fermi level within 0.5 eV of the gap.", "Doping only moves the Fermi level in the static crystal's bands, which is crude at 10²¹ per cm³. Phonon drag and polarons are left out, and whether the crystal can be so doped or so heated isn't calculated.", "The remaining notes are on the crystal's structure and ground state.", "r²SCAN puts Cu's and Ag's filled d levels too high, so such a compound's gap is typically 0.8 to 1.5 eV too narrow, and can close."], "caution": "Some of these results are doubtful; see the notes after them.", "values": {"net_doping_per_cm3": [1e+18, 1e+19, 1e+20, 1e+21], "seebeck_coefficient_microvolt_per_K": {"300 K": [-394, -204, -65, null], "600 K": [-486, -291, -120, null], "900 K": [-541, -345, -163, null]}, "seebeck_coefficient_with_scattering_by_density_of_states_microvolt_per_K": {"300 K": [-347, -161, -38, null], "600 K": [-434, -240, -78, null], "900 K": [-485, -289, -111, null]}, "seebeck_coefficient_by_axis_microvolt_per_K": {"a": {"300 K": [-392, -203, -64, null], "600 K": [-483, -288, -117, null], "900 K": [-537, -341, -160, null]}, "c": {"300 K": [-395, -206, -67, null], "600 K": [-488, -293, -123, null], "900 K": [-544, -347, -165, null]}}, "conductivity_over_relaxation_time_1e18_per_ohm_m_s": {"300 K": [0.065, 0.64, 5.9, null], "600 K": [0.062, 0.61, 5.8, null], "900 K": [0.058, 0.58, 5.5, null]}, "conductivity_over_relaxation_time_by_axis_1e18_per_ohm_m_s": {"a": {"300 K": [0.044, 0.44, 4.0, null], "600 K": [0.042, 0.41, 3.8, null], "900 K": [0.039, 0.38, 3.6, null]}, "c": {"300 K": [0.11, 1.0, 9.9, null], "600 K": [0.1, 1.0, 9.7, null], "900 K": [0.097, 0.97, 9.3, null]}}, "undoped_seebeck_coefficient_microvolt_per_K": {"900 K": -468}, "undoped_seebeck_coefficient_with_scattering_by_density_of_states_microvolt_per_K": {"900 K": -785}, "undoped_seebeck_coefficient_by_axis_microvolt_per_K": {"a": {"900 K": -253}, "c": {"900 K": -690}}, "undoped_conductivity_over_relaxation_time_1e18_per_ohm_m_s": {"900 K": 0.0019}, "undoped_conductivity_over_relaxation_time_by_axis_1e18_per_ohm_m_s": {"a": {"900 K": 0.0015}, "c": {"900 K": 0.0028}}, "undoped_carriers_of_each_sign_per_cm3": {"900 K": 2.7e+16}, "fermi_level_above_the_conduction_band_bottom_eV": {"300 K": [-0.05, 0.02, 0.16, null], "600 K": [-0.16, -0.04, 0.14, null], "900 K": [-0.29, -0.11, 0.11, null]}, "conductivity_mass_in_electron_masses": {"300 K": [0.44, 0.44, 0.47, null], "600 K": [0.46, 0.46, 0.49, null], "900 K": [0.48, 0.49, 0.51, null]}, "seebeck_mass_in_electron_masses": {"300 K": [0.46, 0.46, 0.48, null], "600 K": [0.47, 0.47, 0.49, null], "900 K": [0.48, 0.48, 0.49, null]}, "highest_power_factor_over_relaxation_time_1e10_W_per_m_K2_s": {"300 K": 3.0, "600 K": 8.4, "900 K": 15}, "doping_at_that_power_factor_per_cm3": {"300 K": 3e+19, "600 K": 8e+19, "900 K": 1e+20}, "seebeck_coefficient_at_that_power_factor_microvolt_per_K": {"300 K": -133, "600 K": -135, "900 K": -139}, "gap_of_these_bands_eV": 1.49}, "structure": {"cell": {"a": 2.931, "c": 12.349}, "sites": [["Ag", "2d", "1/3", "2/3", 0.253], ["Ga", "1a", 0, 0, 0], ["Al", "1b", 0, 0, 0.5], ["O", "2d", "1/3", "2/3", 0.0827], ["O", "2d", "1/3", "2/3", 0.4238]], "relaxed_in": "r²SCAN", "starting_structure": "a calculated one from the Open Quantum Materials Database"}, "ground_state": {"method": "r²SCAN", "program": "dft", "energy_above_hull_meV_per_atom": 8, "magnetic_order": "none"}, "notes_on_the_results": {"notes": ["The bands have a gap of 1.49 eV, against a gap of 1.49 eV without spin–orbit coupling.", "The sums count the calculated bands' states within 1.2 eV of the band edges, with BoltzTraP2's limit on the Fermi function's argument (fd._FD_XMAX) set to 60. For the second set, our script finds the mean squared velocity at each energy in bins of 0.005 meV, on up to eight randomly shifted k-meshes.", "BoltzTraP2 interpolated the bands from 3,300 k-points that symmetry leaves distinct, and misses further points near the edges by about 1 meV. The crystal's lattice planes lie up to 12.3 Å apart, so each k-point near a band edge was put on a line of 16 across the zone, at right angles to those planes. As a check, the sums were repeated with lines of half as many, and with a Fourier series that is smoother from one line to the next, each time with other random shifts. That changes the given tables of Seebeck coefficients and conductivities by 1% or less, with a coefficient's size taken as at least 86 μV/K and at most 500.", "The undoped values hang on the gap, and the coefficient above all on the assumption that electrons and holes have the same relaxation time. At 900 K they hold only for a perfect crystal, since a real one's defects can outnumber so few carriers. At 300 and 600 K so few carriers cross the gap that they aren't given.", "A null Seebeck coefficient at one doping is where the Fermi level would lie over 0.5 eV beyond the gap, which wasn't calculated."]}, "run_times": {"this_property": ["r²SCAN+SOC single point with band energies, 3 runs (8 atoms, 128 k-points): from 9 s (bands at 48 k-points) to 13 s (bands at 260 k-points) on 16 vCPUs (AMD EPYC), summing to 35 s.", "r²SCAN+SOC single point with band energies, 12 runs (8 atoms, 128 k-points): from 30 s to 2.8 min (both of those: bands at 238 k-points) on 4 vCPUs (Intel Xeon), summing to 20 min.", "BoltzTraP2, band interpolation and Boltzmann transport, 3 runs (8 atoms, 4 bands): from 19 s (1,672 irreducible k-points) to 88 s (3,300 irreducible k-points) on 4 vCPUs (AMD EPYC), summing to 2.9 min.", "Together these used 1.7 vCPU-hours."]}}